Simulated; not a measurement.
{"formula": "GaAlSb2", "space_group": "I-42d", "property": "Seebeck coefficient against doping and temperature", "of": {"carriers": "holes"}, "method": {"name": "Boltzmann equation at a constant relaxation time, on HSE06's bands with spin–orbit coupling, as our own script fitted them to its levels and r²SCAN's", "program": "The DFT code and BoltzTraP2 26.3.1", "known_error": "In our tests on 16 doped crystals with gaps under 1 eV in r²SCAN, it missed 66 measured coefficients by 20 μV/K in the median, and nine in ten by under 70."}, "notes": ["BoltzTraP2 interpolated the bands from 424 k-points that symmetry leaves distinct, and misses further points near the edges by about 3 meV.", "Each mass is that of one parabolic band with as many holes and the same conductivity or Seebeck coefficient.", "The values without an axis are for grains of all orientations side by side.", "While one sign of carrier conducts, the coefficient depends on how the relaxation time changes with energy, and not on its length. The second set of values has scattering in proportion to the density of states, which in doped crystals missed measurements by more, nearly always falling short, and sometimes had the wrong sign.", "Doping only moves the Fermi level in the static crystal's bands, which is crude at 10²¹ per cm³. Phonon drag and polarons are left out, and whether the crystal can be so doped or so heated isn't calculated.", "The remaining notes are on the crystal's structure and ground state.", "Without spin–orbit coupling, a narrow gap in r²SCAN+rVV10 of a compound of Sb, Te, Hg or Tl can be too wide as well as too narrow.", "With spin–orbit coupling a gap in r²SCAN+rVV10 is usually too narrow, so it needn't be nearer the real one than the gap without."], "caution": "Some of these results are doubtful; see the notes after them.", "values": {"net_doping_per_cm3": [1e+18, 1e+19, 1e+20, 1e+21], "seebeck_coefficient_microvolt_per_K": {"300 K": [406, 218, 76, 26], "600 K": [507, 312, 141, 52], "900 K": [569, 374, 193, 78]}, "seebeck_coefficient_with_scattering_by_density_of_states_microvolt_per_K": {"300 K": [330, 158, 38, 8], "600 K": [437, 245, 84, 17], "900 K": [495, 301, 125, 28]}, "seebeck_coefficient_by_axis_microvolt_per_K": {"a": {"300 K": [408, 218, 75, 26], "600 K": [506, 311, 140, 52], "900 K": [568, 374, 193, 78]}, "c": {"300 K": [404, 218, 77, 26], "600 K": [507, 313, 142, 52], "900 K": [570, 375, 194, 78]}}, "conductivity_over_relaxation_time_1e18_per_ohm_m_s": {"300 K": [0.085, 0.84, 7.6, 58], "600 K": [0.078, 0.78, 7.2, 57], "900 K": [0.073, 0.72, 6.9, 56]}, "conductivity_over_relaxation_time_by_axis_1e18_per_ohm_m_s": {"a": {"300 K": [0.085, 0.84, 7.6, 58], "600 K": [0.078, 0.78, 7.2, 57], "900 K": [0.073, 0.72, 6.8, 56]}, "c": {"300 K": [0.085, 0.83, 7.6, 57], "600 K": [0.078, 0.77, 7.3, 57], "900 K": [0.073, 0.72, 6.9, 56]}}, "undoped_seebeck_coefficient_microvolt_per_K": {"600 K": -324, "900 K": -231}, "undoped_seebeck_coefficient_with_scattering_by_density_of_states_microvolt_per_K": {"600 K": 100, "900 K": 159}, "undoped_seebeck_coefficient_by_axis_microvolt_per_K": {"a": {"600 K": -347, "900 K": -252}, "c": {"600 K": -275, "900 K": -185}}, "undoped_conductivity_over_relaxation_time_1e18_per_ohm_m_s": {"600 K": 4.7e-05, "900 K": 0.0052}, "undoped_conductivity_over_relaxation_time_by_axis_1e18_per_ohm_m_s": {"a": {"600 K": 4.8e-05, "900 K": 0.0053}, "c": {"600 K": 4.4e-05, "900 K": 0.0049}}, "undoped_carriers_of_each_sign_per_cm3": {"600 K": 230000000000000.0, "900 K": 2.9e+16}, "fermi_level_below_the_valence_band_top_eV": {"300 K": [-0.05, 0.02, 0.15, 0.5], "600 K": [-0.16, -0.04, 0.12, 0.49], "900 K": [-0.31, -0.12, 0.09, 0.48]}, "conductivity_mass_in_electron_masses": {"300 K": [0.33, 0.34, 0.37, 0.49], "600 K": [0.36, 0.36, 0.39, 0.49], "900 K": [0.39, 0.39, 0.41, 0.5]}, "seebeck_mass_in_electron_masses": {"300 K": [0.51, 0.52, 0.56, 0.88], "600 K": [0.55, 0.56, 0.6, 0.89], "900 K": [0.61, 0.61, 0.65, 0.9]}, "highest_power_factor_over_relaxation_time_1e10_W_per_m_K2_s": {"300 K": 4.8, "600 K": 16, "900 K": 34}, "doping_at_that_power_factor_per_cm3": {"300 K": 4e+19, "600 K": 8e+20, "900 K": 1e+21}, "seebeck_coefficient_at_that_power_factor_microvolt_per_K": {"300 K": 129, "600 K": 58, "900 K": 78}, "with_a_coefficient_of_at_least_100_microvolt_per_K": {"highest_power_factor_over_relaxation_time_1e10_W_per_m_K2_s": {"600 K": 15, "900 K": 33}, "doping_at_that_power_factor_per_cm3": {"600 K": 2e+20, "900 K": 5e+20}, "seebeck_coefficient_at_that_power_factor_microvolt_per_K": {"600 K": 101, "900 K": 100}}, "gap_of_these_bands_eV": 1.23}, "structure": {"cell": {"a": 6.141, "c": 12.228}, "sites": [["Ga", "4a", 0, 0, 0], ["Al", "4b", 0, 0, 0.5], ["Sb", "8d", 0.2476, 0.25, 0.125]], "relaxed_in": "r²SCAN+rVV10", "starting_structure": "a calculated one from the Alexandria database"}, "ground_state": {"method": "r²SCAN+rVV10", "program": "dft", "energy_above_hull_meV_per_atom": 3, "magnetic_order": "none"}, "notes_on_the_results": {"notes": ["The bands are r²SCAN's, corrected by a fit to HSE06's own levels at 50 k-points. Near the edges the fit misses a point that is left out of it by about 4 meV, on average.", "The bands have a gap of 1.23 eV, against a gap of 0.91 eV in r²SCAN with spin–orbit coupling.", "Within 0.3 eV of their top, the valence bands have maxima at Γ (one valley) and at Γ (one valley, 0.02 eV lower).", "The undoped values hang on the gap, and the coefficient above all on the assumption that electrons and holes have the same relaxation time. At 600 and 900 K the two sets disagree even in its sign, so the bands alone don't settle it. At 600 and 900 K they hold only for a perfect crystal, since a real one's defects can outnumber so few carriers. At 600 K the coefficient can be tens of μV/K off, since the sums count no state over 18 kT from the Fermi level. At 300 K the gap is too wide for the sums to give them.", "The highest power factor is sought among the dopings of 10¹⁷ to 10²¹ per cm³ that give the coefficient the carriers' own sign, and leave the Fermi level within 0.5 eV of the gap. At 900 K it is still rising at one of those limits. At 600 and 900 K its coefficient is under 100 μV/K in size, so the carriers' own conduction of heat would leave a poor thermoelectric."]}, "run_times": {"this_property": ["r²SCAN single point, 2 runs (8 atoms): 7 s (36 k-points) and 7 s (200 k-points) on 4 vCPUs (AMD EPYC).", "r²SCAN single point with band energies, 2 runs (8 atoms, 36 k-points): 8 s (bands at 31 k-points) and 10 s (bands at 49 k-points) on 4 vCPUs (AMD EPYC).", "r²SCAN+SOC single point with band energies, 6 runs (8 atoms, 36 k-points): from 8 s (bands at 18 k-points) to 40 s (bands at 120 k-points) on 16 vCPUs (AMD EPYC), summing to 2.6 min.", "r²SCAN+SOC single point with band energies (8 atoms, 36 k-points, bands at 5 k-points): 17 s on 4 vCPUs (AMD EPYC).", "Gaussian-process model of a hybrid's correction to the bands, 3 runs: 2 s each on 4 vCPUs (AMD EPYC), summing to 6 s.", "HSE06+SOC single point with band energies, 2 runs (8 atoms, 16 k-points, light settings): 3.1 min (bands at 20 k-points) and 3.8 min (bands at 25 k-points) on 16 vCPUs (AMD EPYC).", "BoltzTraP2, band interpolation and Boltzmann transport (8 atoms, 18 bands, 424 irreducible k-points): 15 s on 4 vCPUs (AMD EPYC).", "BoltzTraP2, band interpolation and search for valleys (8 atoms, 18 bands, 424 irreducible k-points): 14 s on 4 vCPUs (AMD EPYC).", "Together these used 2.6 vCPU-hours."]}}